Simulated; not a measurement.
{"formula": "AlGeP", "space_group": "P3m1", "property": "surface energy and band edges", "of": {"face": "(1 1 -2 0)", "termination": "AlGeP, with AlGeP at 1.96 Å beneath it as cut"}, "method": {"name": "r²SCAN on a slab, with HSE06 for the band edges that are marked so", "program": "dft", "known_error": "In our tests on ten faces, ionisation energies were on average 0.4 eV off in HSE06 and 0.8 in r²SCAN, and up to 1.1 and 1.7 too low (MgO), and seven faces' affinities 0.3 and 0.4 eV off on average, and up to 0.9 and 1.2; the surface energy is untested."}, "notes": ["The band edges are the crystal's own, and leave out the face's states in the gap.", "The cut breaks 6.1 Al–P (2.39 to 2.40 Å) and 3.1 Ge–Ge (2.42 Å) bonds per nm², for the two new faces together.", "The slab is bare and stoichiometric. A learned potential (PET-OMat) chose its cut and starting positions, from which r²SCAN relaxed it, with its middle held. A reconstruction may have been missed."], "values": {"surface_energy_J_per_m2": 1.08, "ionisation_energy_eV": 4.99, "electron_affinity_eV": 3.99, "ionisation_energy_hse06_eV": 5.14, "electron_affinity_hse06_eV": 3.86, "gap_at_face_eV": 0.41, "empty_surface_states_below_conduction_bottom_eV": 0.6, "tensile_surface_stress_averaged_over_directions_N_per_m": 0.6, "outer_atoms_move_out_from_slab_middle_A": {"Al": -0.47, "P": 0.1, "Ge": {"least": -0.37, "greatest": 0.46}}}, "structure": {"cell": {"a": 3.92, "c": 9.641}, "sites": [["Al", "1a", 0, 0, 0], ["Al", "1b", "1/3", "2/3", 0.3268], ["Ge", "1a", 0, 0, 0.7411], ["Ge", "1c", "2/3", "1/3", 0.6521], ["P", "1b", "1/3", "2/3", 0.0816], ["P", "1c", "2/3", "1/3", 0.4067]], "relaxed_in": "r²SCAN", "starting_structure": "a calculated one from the Alexandria database", "slab": {"atoms": 54, "thickness_A": 17.6, "surface_cell": {"a": 6.79, "b": 9.64, "gamma": 90.0}}}, "ground_state": {"method": "r²SCAN", "program": "dft", "energy_above_hull_meV_per_atom": 63, "magnetic_order": "none"}, "notes_on_the_results": {"notes": ["The remaining notes are on the crystal's structure and ground state.", "At its size, the gap in r²SCAN is typically 20 to 40% too narrow, by our tests, and can be under half the real one."]}, "run_times": {"this_property": ["The learned potential PET-OMat, first guess at the structure, which DFT may not use (6 atoms): 6 s on 4 vCPUs (AMD EPYC).", "The learned potential PET-OMat, screening and relaxations of candidate slabs, 6 runs (at most 128 atoms): from 29 s (1 face) to 4.8 min (14 faces) on 16 vCPUs, summing to 9.7 min.", "r²SCAN relaxation in a fixed cell, 8 runs (cell with vacuum): from 23 s (36 atoms, 6 k-points, 6 steps) to 4.7 min (84 atoms, 20 k-points, 8 steps) on 16 vCPUs (AMD EPYC), summing to 15 min.", "r²SCAN single point, 23 runs: from 14 s (18 atoms, 196 k-points, cell with vacuum) to 4.0 min (84 atoms, 42 k-points, cell with vacuum) on 16 vCPUs (AMD EPYC), summing to 34 min.", "r²SCAN single point, 8 runs: from 6 s (6 atoms, 108 k-points) to 63 s (6 atoms, 1,764 k-points) on 4 vCPUs (AMD EPYC), summing to 2.6 min.", "r²SCAN single point (6 atoms, 270 k-points): 20 s on 4 vCPUs (Intel Xeon 6975P-C).", "r²SCAN single point with band energies, 2 runs (bands at 17 k-points, cell with vacuum): 65 s (54 atoms, 15 k-points) and 4.6 min (84 atoms, 42 k-points) on 16 vCPUs (AMD EPYC).", "r²SCAN single point with band energies, 2 runs (6 atoms, bands at 1 k-point): 5 s (81 k-points) and 6 s (144 k-points) on 4 vCPUs (AMD EPYC).", "HSE06 single point, 4 runs: from 9 s (6 atoms, 144 k-points) to 3.1 min (60 atoms, 6 k-points, cell with vacuum) on 16 vCPUs (AMD EPYC), summing to 7.5 min.", "Together these used 20 vCPU-hours.", "These runs were for 8 cuts of its faces together."]}}